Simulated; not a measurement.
{"formula": "Nb3IrN", "space_group": "Cmcm", "property": "Mössbauer parameters", "of": {"nucleus": "193Ir"}, "method": {"name": "r²SCAN", "program": "dft", "known_error": "These runs use's own PAW data, which differ from the ground state's."}, "notes": ["Spin–orbit coupling is left out, which can move the gradients at and beside Ir. In our tests it moved some heavy elements' by next to nothing, and Bi's in Bi₂Se₃ by over half."], "structure": {"cell": {"a": 3.088, "b": 11.053, "c": 8.612}, "sites": [["Nb", "4c", 0, 0.0384, 0.25], ["Nb", "8f", 0, 0.3707, 0.0468], ["Ir", "4c", 0, 0.7455, 0.25], ["N", "4a", 0, 0, 0]], "relaxed_in": "r²SCAN", "starting_structure": "a calculated one from the Alexandria database"}, "values": {"sites": {"Ir": {"isomer_shift_mm_per_s": 1.58, "quadrupole_splitting_mm_per_s": 4.65, "Vzz_1e21_V_per_m2": 28.4, "asymmetry": 0.62, "Vzz_axis": "along a"}}}, "ground_state": {"method": "r²SCAN", "program": "dft", "energy_above_hull_meV_per_atom": 62, "magnetic_order": "none"}, "notes_on_the_results": {"notes": ["The parameters are for atoms at rest. Velocities are for the γ ray of 73 keV. The splitting has the sign of eQVzz, for the ground level's tabulated quadrupole moment Q of +751 mb (Stone, IAEA, INDC(NDS)-0833, 2021).", "By Löwdin's projections in the DFT code, Ir's d orbitals hold 7.86 electrons, and dxy + dx²−y² − (dxz + dyz)/2 − dz² is +0.04, with z along the axis of Vzz. These counts move charge from anions to cations, so they compare only between sites with like neighbours, and to about 0.03 electron. A positive imbalance makes Vzz more positive, but uneven p orbitals, which aren't counted, often outweigh it.", "The isomer shift is against Ir metal, from the density at the nucleus by a straight line that is fitted to the measured shifts of 7 sites. So few sites make the known error itself unsure, and five of them are complex ions, which we calculated in salts of our own choice."]}, "run_times": {"this_property": ["r²SCAN single point with electric field gradients (10 atoms, 2,880 k-points): 60 s on 4 vCPUs (Intel Xeon).", "r²SCAN single point with electric field gradients on a coarser k-mesh as a check (10 atoms, 1,500 k-points): 2.5 min on 4 vCPUs (Intel Xeon).", "r²SCAN single point (10 atoms, 648 k-points): 61 s on 4 vCPUs (Intel Xeon).", "Together these used 18 vCPU-minutes."]}}